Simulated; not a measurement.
{"formula": "YPd4P2", "space_group": "Cmmm", "property": "relaxed structure and formation energy", "method": {"name": "r²SCAN", "program": "dft", "known_error": "On compounds other than oxides and halides in our tests, it missed measured formation enthalpies by 0.06 eV per atom and volumes by 1.6% on average. Its competing phases and elements may have used any of our builds. Put on one zero, their energies agreed within 0.13 meV per atom in nine of ten, but about one magnetic run in fifty ended in another state."}, "notes": ["A learned potential took the relaxation's first steps, and DFT finished it. No distortion of lower symmetry was looked for, except any that an order of spins or orbitals brings, so the crystal may be unstable against one.", "The hull is built from a list of measured and predicted phases of these elements, in the same method. Most of those were relaxed by a learned potential and then loosely by DFT, which in a few left the potential's cell as it was.", "In our tests the cohesive energies of 22 transition metals missed by 0.4 eV per atom on average, and a compound carries its elements' errors in proportion.", "The states at the Fermi level are averaged over about 0.1 eV.", "A label such as Pd1 counts that element's sites, in the structure's order.", "The formation energy is relative to hcp Y (ferromagnetic in r²SCAN, unlike the real metal; the moments lower that metal by about 40 meV per Y atom), fcc Pd (ferromagnetic in r²SCAN, unlike the real metal; the moments lower that metal by about 10 meV per Pd atom) and black P (measured enthalpies usually start from red P or else from white P, which lies higher)."], "values": {"formation_energy_eV_per_atom": -0.877, "energy_above_hull_meV_per_atom": 40, "cohesive_energy_eV_per_atom": 4.78, "band_gap_eV": 0.0, "states_at_fermi_level_per_eV_per_atom": 0.36, "unenhanced_sommerfeld_coefficient_mJ_per_K2_per_mol_of_atoms": 0.86, "density_g_per_cm3": 8.56, "volume_Å3_per_atom": 15.98, "magnetic_order": "none", "dimensions_of_bonding": 3, "is_polar": false, "nearest_neighbours_Å": {"P–P": 2.22, "Pd–P": 2.36, "Y–Pd": 3.03}, "neighbours": {"Y": "8 Pd (4 at 3.03 and 4 at 3.08 Å) and 8 P at 3.13 Å", "Pd1": "2 P at 2.36 Å (124° apart), 8 Pd (2 at 2.90 and 6 at 2.93 Å) and 2 Y at 3.03 Å", "Pd2": "2 P at 2.37 Å (121° apart), 8 Pd (2 at 2.86, 2 at 2.90 and 4 at 2.93 Å) and 2 Y at 3.08 Å [1 more P at 3.14 Å]", "P": "1 P at 2.22 Å, 4 Pd (2 at 2.36 and 2 at 2.37 Å) and 4 Y at 3.13 Å"}, "lowest_mixture_of_other_formulas": [{"formula": "Y2Pd21P6", "space_group": "Fm-3m", "share_of_atoms": 0.46, "formation_energy_eV_per_atom": -0.681, "structure_is_from": "Alexandria"}, {"formula": "Pd3P", "space_group": "Pnma", "share_of_atoms": 0.318, "formation_energy_eV_per_atom": -0.509, "structure_is_from": "the Materials Project"}, {"formula": "YP", "space_group": "Fm-3m", "share_of_atoms": 0.222, "formation_energy_eV_per_atom": -1.872, "structure_is_from": "the Materials Project"}], "energy_above_that_mixture_meV_per_atom": 14}, "structure": {"cell": {"a": 4.121, "b": 13.056, "c": 4.159}, "sites": [["Y", "2a", 0, 0, 0], ["Pd", "4i", 0, 0.3296, 0], ["Pd", "4j", 0, 0.1743, 0.5], ["P", "4j", 0, 0.415, 0.5]], "relaxed_in": "r²SCAN", "before_relaxation": {"source": "a calculated one from the Alexandria database", "space_group": "Cmmm", "cell": {"a": 4.145, "b": 13.184, "c": 4.176}, "sites": [["Y", "2a", 0, 0, 0], ["Pd", "4i", 0, 0.3296, 0], ["Pd", "4j", 0, 0.1737, 0.5], ["P", "4j", 0, 0.4156, 0.5]]}}, "notes_on_the_results": {"notes": ["Through its 8 P, Y shares faces with 4 Y, and edges with 4 Y. That count leaves out Pd.", "The crystal lies 40 meV per atom above another structure of this formula, one built by analogy with a form of CePt₄P₂, in space group Pnma. That structure has a formation energy of −0.917 eV per atom and 16.4 Å³ per atom, and is listed with 28 atoms in its primitive cell. On its own mesh of k-points, that structure's gap is zero in r²SCAN.", "No lower state came from starting with parallel spins."]}, "run_times": {"relaxation_and_ground_state": ["The learned potential PET-MAD, first guess at the structure, which DFT may not use (7 atoms): 11 s on 4 vCPUs (Intel Xeon).", "r²SCAN single point, 5 runs (7 atoms): from 9 s (270 k-points, light settings) to 28 s (270 k-points, spin-polarised, light settings) on 4 vCPUs (Intel Xeon), summing to 91 s.", "r²SCAN relaxation (7 atoms, 324 k-points, 6 steps): 23 s on 4 vCPUs (Intel Xeon).", "r²SCAN single point with band energies (7 atoms, 400 k-points, bands at 318 k-points): 9 s on 16 vCPUs (Intel Xeon).", "Together these used 11 vCPU-minutes."]}}